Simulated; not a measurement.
{"fragment": "Al(CH3)F2", "formula": "AlCH3F2", "face": "RuAl(110)", "about": "Part of a network of reactions for the thermal atomic layer deposition of RuAl on itself. The slab was cut from the crystal at rev-vdW-DF2's lattice (a = 2.993 Å), and is 6.3 Å thick, with its lowest 50% of atoms held and Al and Ru outermost. In rev-vdW-DF2 its surface energy is 42% above that of the lowest face that was tried, (100), at chemical potentials midway between those of the film's equilibria with its two neighbouring solids. In rev-vdW-DF2's tests of this slab with Cl, CO and an adatom, a finer k-mesh than the energies' moved an energy of adsorption by up to 0.007 eV (0.4%), a wider cell (where the site was the same) by 0.01 eV (0.6%), and more held layers by 0.05 eV (2.7%), where the percentages are of those energies' mean size. The clean slab has no moment in rev-vdW-DF2, but r²SCAN+rVV10 has a magnetic state that is 1 meV an atom lower, which isn't used.", "method": "Plane-wave PAW DFT. rev-vdW-DF2 made the structures and vibrations, from starts that learned potentials proposed, and r²SCAN+rVV10, optB88-vdW and RPBE are single points on those structures. optB88-vdW is close kin to rev-vdW-DF2, so their agreement shows little, and RPBE has no dispersion, so it binds large fragments too weakly. A star marks what is adsorbed. Each fragment is alone in its cell on a clean face, where a film that grows is crowded and rough. Energies are electronic, with no zero-point energy unless they say so. The slab is Al32Ru32, with its lowest 32 atoms held, in a cell of 1.01 nm² by 25 Å, with a dipole correction. Its k-mesh is 2×2 shifted for structures and 3×3 for energies, which are extrapolated from a Gaussian smearing of 0.2 eV. Each energy had a search for lower electronic states. rev-vdW-DF2's also tested for a magnet, and the other methods have spin only where it found one. Free molecules and solids were relaxed in rev-vdW-DF2 too, in cells and meshes of their own, and each method has one cutoff for them and the slab. Atoms count as bonded within 1.22 times the sum of their covalent radii plus 0.1 Å, and hollows of different stacking aren't told apart. Wavenumbers are with the slab held still, so by the reduced mass the stretch of a bond to one of its atoms is too low, by up to about half where that atom is much the lighter.", "search": "The learned potential PET-MAD relaxed 112 starts, which were made by docking it at random sites. It then tried 64 changes to the lowest. Another learned potential relaxed 144 more starts. DFT relaxed 5 of the proposed structures.", "known_errors": ["Against 9 binding energies of H, O and small molecules on Ru, Rh and Ir, derived from measurements, the mean absolute error was 0.33 eV (29% of the mean size) in rev-vdW-DF2, 0.49 (43%) in r²SCAN+rVV10, 0.33 (29%) in optB88-vdW and 0.29 (25%) in RPBE. In rev-vdW-DF2, all of them were too strong. RPBE's error is mostly that of NH₃ and two alkanes, which it binds too weakly or not at all. In rev-vdW-DF2, 7 differences between them of over 0.2 eV (0.61 on average) were 25% off, and 100% had the right sign. So rev-vdW-DF2 missed our pass mark (0.2 eV and 25%, with differences under 50% off and 85% right in sign). Trends between faces are barely tested. No measured case had a halogen, a precursor or a large ligand, or was on Mo or a compound.", "In all 26 whole reactions that were checked against tabulated enthalpies (of metal halides, carbonyls and RuO₄), all four methods put the way from the gaseous precursor to the film too far uphill, by a mean 1.6 to 1.9 eV a molecule (47% to 57% of the mean size). Their spread doesn't show this error, and how it's shared among the steps is unknown.", "A random 75 early fragments were searched again, about three times as hard and from another seed. In rev-vdW-DF2 that found a state over 0.1 eV lower (3% of a mean formation energy) in 6 of them, by at most 0.8 eV. The larger ones among them had had about 50 to 65 starts on PET-MAD, where later ones have 112."], "first_starts_that_became_something_else_on_PET-MAD": {"Al(CH3)F* + F*": 1}, "adsorption_energy_eV": {"reaction": "Al(CH3)F2(g) → Al(CH3)F2*", "rev-vdW-DF2": -1.7, "r²SCAN+rVV10": -2.01, "optB88-vdW": -1.67, "RPBE": -0.81, "range": "1.20 eV, 78% of their mean size (0.34 eV without RPBE)", "signs": "agree"}, "formation_energy_eV": {"reaction": "Al(solid) + CH4(g) + 2 HF(g) → Al(CH3)F2* + 1.5 H2(g)", "rev-vdW-DF2": -3.75, "r²SCAN+rVV10": -4.03, "optB88-vdW": -4.02, "RPBE": -2.69, "range": "1.34 eV, 37% of their mean size (0.28 eV without RPBE)", "signs": "agree"}, "desorption": {"about": "Whole, by detailed balance with an ideal gas, assuming that every collision sticks with no barrier, on 15 sites a nm². It may react sooner. The adsorbate's atoms vibrate harmonically on a rigid slab, with imaginary modes and those under 50 cm⁻¹ raised to that, which understates the entropy of what is loosely bound.", "°C": [200, 300, 400], "rev-vdW-DF2_zero_point_change_on_adsorbing_eV": 0.01, "free_energy_of_adsorption_at_10_Pa_eV": {"rev-vdW-DF2": [-0.36, -0.08, 0.18], "r²SCAN+rVV10": [-0.66, -0.39, -0.12], "optB88-vdW": [-0.33, -0.06, 0.21], "RPBE": [0.53, 0.8, 1.07]}, "log10_rate_constant_per_s": {"rev-vdW-DF2": [0.2, 3.2, 5.2], "r²SCAN+rVV10": [-3.1, 0.5, 3.0], "optB88-vdW": [0.4, 3.4, 5.4], "RPBE": [9.6, 11.0, 11.9], "range": [12.7, 10.5, 8.9], "range_without_RPBE": [3.5, 2.9, 2.4]}}, "in_rev-vdW-DF2": {"bonded": "Al to 2 Al and 2 Ru; C to 1 Ru; F to 1 Al", "bonds_to_the_slab_Å": {"Al1–Ru(s)": [2.48, 2.61], "Al1–Al(s)": [2.72, 3.07], "C2–Ru(s)": [2.33], "F6–Al(s)": [1.99]}, "own_bonds_Å": {"Al1–C2": 2.16, "C2–H3": 1.1, "C2–H4": 1.1, "C2–H5": 1.11, "Al1–F6": 1.81, "Al1–F7": 1.67}, "bader_charge_e": -0.04, "bader_charges_e": {"Al1": 2.25, "C2": -0.54, "H3": 0.03, "H4": 0.03, "H5": 0.01, "F6": -0.94, "F7": -0.87}, "work_function_eV": {"clean": 4.91, "with_it": 5.32}, "d_band_centre_of_the_bonded_atoms_when_clean_eV": -0.83, "largest_move_of_a_slab_atom_Å": 0.18, "wavenumbers_cm-1": "66 79 111 136 179 185 190 205 236 320 398 512 575 714 802 1211 1383 1414 2852 2939 3010", "poses_and_their_eV_above_it_on_the_structures_mesh": [["Al to 2 Al and 2 Ru; C to 1 Ru; F to 1 Al", 0.0], ["Al to 1 Al and 2 Ru; F to 1 Al; F to 1 Ru", 0.17]], "structure_Å": "Al1 0.00 0.00 2.03; C2 1.00 1.88 2.40; H3 0.18 2.43 2.88; H4 1.83 2.58 2.28; H5 1.41 1.18 3.17; F6 1.40 -1.14 2.10; F7 -0.95 -0.13 3.40; Al(s) -1.87 1.34 -0.01; Al(s) 1.60 -1.10 0.13; Ru(s) -1.06 -1.13 -0.06; Ru(s) 0.72 1.43 0.13"}, "run_times": ["a search for a fragment's poses with the learned potential PET-MAD (71 atoms): 452 s on 16 vCPUs (AMD EPYC).", "relaxations with a learned potential, and not DFT (71 atoms): 21 s on one shared H100.", "rev-vdW-DF2 relaxation of a slab, 6 runs (64 to 71 atoms): 22 to 227 s each on 16 vCPUs (AMD EPYC, Intel Xeon).", "rev-vdW-DF2 single point on a slab, with a search for lower electronic states, 3 runs (64 to 71 atoms): 15 to 615 s each on 16 vCPUs (AMD EPYC, Intel Xeon).", "r²SCAN+rVV10 single point on a slab, with a search for lower electronic states, 2 runs (64 to 71 atoms): 202 to 311 s each on 16 vCPUs (Intel Xeon).", "optB88-vdW single point on a slab, with a search for lower electronic states, 2 runs (64 to 71 atoms): 29 to 41 s each on 16 vCPUs (AMD EPYC).", "RPBE single point on a slab, with a search for lower electronic states, 2 runs (64 to 71 atoms): 24 to 39 s each on 16 vCPUs (AMD EPYC).", "rev-vdW-DF2 force constants of an adsorbate by finite differences in the DFT code, 2 runs (71 atoms): 189 to 292 s each on 16 vCPUs (AMD EPYC)."]}